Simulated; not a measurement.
{"formula": "Tl(NO3)2", "space_group": "P1", "property": "refractive index and optical absorption", "method": {"name": "r²SCAN by independent particles, moved to HSE06's gap, without excitons, local fields, phonons or spin–orbit coupling", "program": "dft", "known_error": "In our tests on 54 crystals with direct gaps over 1.2 eV, it missed the refractive index measured below the gap by 3% on average, while Abbe numbers were about a quarter too high, and absorption near the edge was often only half the measured."}, "notes": ["If p, d or f levels of Tl form a band edge, spin–orbit coupling mixes them, which can brighten a weak or forbidden transition, though not one that parity forbids, and can shrink the spread between polarisations.", "The onsets share the error of HSE06's gap. In our tests on 150 semiconductors to which it gave 1 to 4 eV, HSE06 missed the measured gap by 0.3 eV on average, and was up to about 1 eV too narrow in ionic ones.", "Coordinates of k are in the reciprocal axes of the conventional cell.", "The remaining notes are on the crystal's structure and ground state.", "The gap in r²SCAN is typically 20 to 30% too narrow, by our tests."], "caution": "The crystal's structure or ground state is in some doubt; see the notes after the results.", "structure": {"cell": {"a": 5.044, "b": 7.698, "c": 7.822, "alpha": 82.26, "beta": 68.27, "gamma": 68.85}, "sites": [["Tl", "1a", 0, 0, 0], ["Tl", "1a", 0.5113, 0.4704, 0.4539], ["N", "1a", 0.4126, 0.6595, 0.8512], ["N", "1a", 0.3638, 0.2555, 0.1022], ["N", "1a", 1.0375, 0.1703, 0.6477], ["N", "1a", 0.8549, 0.8223, 0.3395], ["O", "1a", 0.2129, 0.1447, 0.7421], ["O", "1a", -0.0172, 0.9412, 0.318], ["O", "1a", 0.1863, 0.7429, 0.7988], ["O", "1a", 0.1394, 0.3939, 0.1358], ["O", "1a", 0.4405, 0.7412, 0.9713], ["O", "1a", 0.3791, 0.1022, 0.0553], ["O", "1a", 0.5936, 0.5084, 0.7886], ["O", "1a", 0.609, 0.2635, 0.1153], ["O", "1a", 0.8177, 1.116, 0.7134], ["O", "1a", 0.772, 0.8037, 0.2084], ["O", "1a", 0.8125, 0.7253, 0.4778], ["O", "1a", 1.0985, 0.2496, 0.4979]], "relaxed_in": "r²SCAN", "starting_structure": "a guess, made by putting other elements into another crystal's structure, and relaxing or resizing it with learned potentials"}, "values": {"refractive_index_at_long_wavelengths": 1.73, "electronic_permittivity": 3.01, "refractive_index_at_589_nm": 1.77, "refractive_index_at_589_nm_by_polarisation": {"at 53° from c": 1.73, "at 14° from b": 1.78, "at 40° from c": 1.8}, "birefringence_at_long_wavelengths": 0.068, "birefringence_at_589_nm": 0.071, "abbe_number": 27, "onset_of_direct_absorption_at_1_per_μm_eV": 4.03, "onset_above_band_gap_eV": 0.38, "onset_of_direct_absorption_at_10_per_μm_eV": 4.58, "direct_absorption_at_589_nm_per_μm": 0, "efficiency_of_an_ideal_solar_cell_0.5_μm_thick_by_direct_absorption_percent": 0.0}, "ground_state": {"method": "r²SCAN", "program": "dft", "energy_above_hull_meV_per_atom": 0, "magnetic_order": "none"}, "notes_on_the_results": {"notes": ["Every transition is moved up by 1.24 eV, which makes the least direct gap 3.95 eV, as in HSE06. The band gap in HSE06 is 3.65 eV, and without phonons nothing is absorbed between the two.", "The transition across r²SCAN's least direct gap, at the zone-boundary point k = (0, 0, 0.5), is weak: its Kane energy 2|p|²/m is 0.02 eV, as a mean over polarisations. The first transition at that point whose mean Kane energy is 1 eV or more lies 2.84 eV higher.", "Some polarisation reaches 1 per μm at 3.99 eV, and at 4.15 eV all of them do, a spread of 0.16 eV. The first polarisation lies at 43° from c and the last at 17° from a, 69° apart.", "Up to 11 eV, the mean ε₂, smoothed by 0.1 eV, has peaks of 0.82 at 4.7 eV, 9.6 at 7.1 eV, 1.9 at 8.4 eV and 1.7 at 9.7 eV.", "The remaining notes are on the crystal's structure and ground state.", "The crystal's relaxation moved far from the starting structure."]}, "run_times": {"this_property": ["HSE06 single point with band energies (18 atoms, 45 k-points, bands at 9 k-points): 52 s on 16 vCPUs (Intel Xeon).", "r²SCAN single point with independent-particle optics (18 atoms, 72 k-points, 115 bands, k·p interpolation between the k-points): 39 s on 16 vCPUs (Intel Xeon).", "r²SCAN single point with independent-particle optics (18 atoms, 72 k-points, 1 k-point for the optics, 30 empty bands): 16 s on 16 vCPUs (Intel Xeon).", "Together these used 29 vCPU-minutes."]}}